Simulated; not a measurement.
{"step": "RuO(EtCp)* → Ru(EtCp)* + O*", "abbreviations": {"EtCp": "ethylcyclopentadienyl, C7H9"}, "face": "Ru(10-15)", "about": "Part of a network of reactions for the thermal atomic layer deposition of Ru on itself. The slab was cut from the crystal at rev-vdW-DF2's lattice (a = 2.711, c = 4.276 Å), and is 7.2 Å thick, with its lowest 50% of atoms held. It has narrow (0001) terraces, between steps of both close-packed sorts. In rev-vdW-DF2's tests of this slab with Cl, CO and an adatom, a finer k-mesh than the energies' moved an energy of adsorption by up to 0.01 eV (0.6%), a wider cell (where the site was the same) by 0.01 eV (0.6%), and more held layers by 0.13 eV (7.0%), where the percentages are of those energies' mean size.", "method": "Plane-wave PAW DFT in our DFT code. rev-vdW-DF2 made the structures and vibrations, from starts that learned potentials proposed, and r²SCAN+rVV10, optB88-vdW and RPBE are single points on those structures. optB88-vdW is close kin to rev-vdW-DF2, so their agreement shows little, and RPBE has no dispersion, so it binds large fragments too weakly. A star marks what is adsorbed. Each fragment is alone in its cell on a clean face, where a film that grows is crowded and rough. Energies are electronic, with no zero-point energy unless they say so. The slab is Ru80, with its lowest 40 atoms held, in a cell of 1.35 nm² by 25 Å, with a dipole correction. Its k-mesh is 2×2 shifted for structures and 3×3 for energies, which are extrapolated from a Gaussian smearing of 0.2 eV. Each energy had a search for lower electronic states. rev-vdW-DF2's also tested for a magnet, and the other methods have spin only where it found one. Wavenumbers are with the slab held still, so by the reduced mass the stretch of a bond to one of its atoms is too low, by up to about half where that atom is much the lighter. Reactants and products are each at their lowest found, and apart, from runs that aren't among those timed here. Atoms count as bonded within 1.22 times the sum of their covalent radii plus 0.1 Å, and hollows of different stacking aren't told apart.", "search": "The learned potential PET-MAD began 18 scans and 40 guesses with the bonds half made, and refined the lowest, which it also tried at 24 other places. Another learned potential climbed from 32 copies of the lowest tops. DFT tried 3 of the lowest paths, and a lower one may exist. Moves between sites and conformers are taken to be faster than the step. One calculator jumped between all these structures, which is the likely cause of any warning on its trajectory's energy.", "known_errors": ["Against 15 barriers of small molecules on Ru, Rh, Ir and NiAl, derived from measurements (three are those of functionals that match molecular beams, one of them RPBE), the mean absolute error was 0.41 eV (46% of the mean size) in rev-vdW-DF2, 0.50 (55%) in r²SCAN+rVV10, 0.35 (39%) in optB88-vdW and 0.16 (18%) in RPBE. On average rev-vdW-DF2 put the 7 from the gas 0.56 eV (77%) too low, the 5 splittings on the surface 0.29 eV (31%) too low and the 3 recombinations 0.28 eV (22%) too high. In rev-vdW-DF2, 29 differences between them of over 0.2 eV (0.87 on average) were 58% off, and 86% had the right sign. So rev-vdW-DF2 missed our pass mark (0.2 eV and 25%, with differences under 50% off and 85% right in sign). RPBE met it. Trends between faces are barely tested. No measured case had a halogen, a precursor or a large ligand, or was on Mo or a silicide.", "In all 26 whole reactions that were checked against tabulated enthalpies (of metal halides, carbonyls and RuO₄), all four methods put the way from the gaseous precursor to the film too far uphill, by a mean 1.6 to 1.9 eV a molecule (47% to 57% of the mean size). Their spread doesn't show this error, and how it's shared among the steps is unknown.", "A random 162 steps were searched again on PET-MAD alone, about three times as hard and from another seed. In rev-vdW-DF2 its top was over 0.1 eV lower (about 14% of a typical barrier) in 24, and that much higher in 11. Only 10 of the lower ones were converged saddles that lead to the products, and those were at most 0.5 eV lower.", "As a test of the program alone, VASP made r²SCAN+rVV10 single points on the same structures for 1099 steps of smaller fragments without spin. Its barriers differed from our DFT code's by a mean 0.004 eV (0.6% of their mean size), and by at most 0.03."], "outcome": "The top is a saddle that was converged on DFT's forces, with a negative curvature along its mode. DFT relaxations from its two sides gave the structures before and after it. Those could stop at 0.05 eV/Å, so either may be a shelf and no true minimum.", "top_above_the_reactants_eV": {"r²SCAN+rVV10": 0.6, "optB88-vdW": 0.3, "RPBE": 0.26}, "reaction_energy_eV": {"rev-vdW-DF2": -0.81, "r²SCAN+rVV10": -0.88, "optB88-vdW": -0.93, "RPBE": -1.06, "range": "0.25 eV, 27% of their mean size (0.12 eV without RPBE)", "signs": "agree"}, "rates": {"about": "By transition-state theory, at kT/h over the highest in free energy of the top and the two sides, with no tunnelling, diffusion or count of equivalent paths. Where two fragments meet, a constant is per site, and is to be multiplied by both coverages. The adsorbate's atoms vibrate harmonically on a rigid slab, with imaginary modes and those under 50 cm⁻¹ raised to that, which understates the entropy of what is loosely bound.", "°C": [200, 300, 400], "forward": {"rev-vdW-DF2_zero_point_change_to_the_top_eV": 0.07, "rev-vdW-DF2_prefactor_over_the_top_at_300_°C_per_s": "1.7e+13", "log10_rate_constant_per_s": {"rev-vdW-DF2": [7.3, 8.4, 9.1], "r²SCAN+rVV10": [6.1, 7.3, 8.3], "optB88-vdW": [9.3, 10.0, 10.5], "RPBE": [9.7, 10.4, 10.8], "range": [3.6, 3.1, 2.5], "range_without_RPBE": [3.2, 2.7, 2.2]}}, "backward": {"rev-vdW-DF2_zero_point_change_to_the_top_eV": -0.01, "rev-vdW-DF2_prefactor_over_the_top_at_300_°C_per_s": "2.0e+13", "log10_rate_constant_per_s": {"rev-vdW-DF2": [-0.4, 2.0, 3.8], "r²SCAN+rVV10": [-2.4, 0.4, 2.3], "optB88-vdW": [0.3, 2.7, 4.3], "RPBE": [-0.6, 1.8, 3.6], "range": [2.7, 2.3, 2.0], "range_without_RPBE": [2.7, 2.3, 2.0]}}}, "in_rev-vdW-DF2": {"apart": {"RuO(EtCp)*": "Ru to 5 Ru; H to 1 Ru; C to 1 Ru (×4); C to 2 Ru; O to 2 Ru", "Ru(EtCp)*": "Ru to 5 Ru; C to 1 Ru (×4)", "O*": "O to 2 Ru"}, "along_the_path": {"before": {"eV_against_the_top_on_the_structures_mesh": -0.02, "parting_Ru1–O18_Å": 2.1, "bonded": "Ru to 5 Ru; C to 1 Ru (×4); O to 2 Ru"}, "top": {"eV_against_the_top_on_the_structures_mesh": 0.0, "parting_Ru1–O18_Å": 2.3, "bonded": "Ru to 5 Ru; C to 1 Ru (×4); O to 2 Ru"}, "after": {"eV_against_the_top_on_the_structures_mesh": -0.22, "parting_Ru1–O18_Å": 3.03, "bonded": "Ru to 5 Ru; C to 1 Ru (×4); O to 3 Ru"}}, "at_the_top": {"bonds_to_the_slab_Å": {"Ru1–Ru(s)": [2.5, 2.51, 2.53, 2.73, 2.75], "C9–Ru(s)": [2.41], "C12–Ru(s)": [2.4], "C14–Ru(s)": [2.22], "C16–Ru(s)": [2.25], "O18–Ru(s)": [2.02, 2.04]}, "own_bonds_Å": {"C2–C6": 1.53, "C6–C9": 1.51, "Ru1–C10": 2.11, "C9–C10": 1.47, "C10–C12": 1.46, "C12–C14": 1.44, "C9–C16": 1.43, "C14–C16": 1.48, "Ru1–O18": 2.3}, "bader_charge_e": -0.91, "bader_charges_e": {"Ru1": 0.33, "C2": 0.02, "C6": 0.06, "C9": -0.09, "C10": -0.16, "C12": -0.12, "C14": -0.13, "C16": -0.13, "O18": -0.9}, "work_function_eV": {"clean": 4.87, "with_it": 4.32}, "d_band_centre_of_the_bonded_atoms_when_clean_eV": -1.46, "largest_move_of_a_slab_atom_Å": 0.13, "wavenumbers_cm-1": "116i 48 80 83 95 129 142 173 188 213 236 273 301 318 365 415 480 561 593 637 727 740 749 765 790 850 859 944 951 967 1022 1029 1043 1139 1179 1232 1268 1290 1302 1332 1358 1391 1405 1431 1438 2865 2890 2909 2984 3013 3039 3082 3095 3123", "structure_Å": "Ru1 0.00 0.00 0.69; C2 -0.22 3.17 2.72; H3 -0.45 4.12 3.22; H4 -0.94 2.42 3.08; H5 -0.38 3.29 1.64; C6 1.23 2.75 3.01; H7 1.93 3.53 2.65; H8 1.38 2.69 4.10; C9 1.64 1.42 2.43; C10 0.85 0.20 2.61; H11 -0.01 0.15 3.29; C12 1.75 -0.93 2.38; H13 1.53 -1.95 2.70; C14 3.07 -0.43 2.10; H15 3.99 -0.97 2.33; C16 2.99 1.04 2.11; H17 3.85 1.68 2.30; O18 -2.15 0.75 0.97; Ru(s) 0.88 0.08 -1.66; Ru(s) -1.50 1.26 -0.87; Ru(s) -1.19 -1.61 -0.86; Ru(s) 2.17 1.57 0.08; Ru(s) 2.43 -1.09 0.08; Ru(s) -3.43 -0.41 -0.11"}}, "notes_on_the_results": {"doubts": ["RuO(EtCp)* has a ring that lies on the slab, and holds its Ru by only one carbon, so it's well on the way to splitting.", "Ru(EtCp)* has a ring that lies on the slab, and holds its Ru by only one carbon, so it's well on the way to splitting."]}, "run_times": ["a search for a fragment's poses with the learned potential PET-MAD (98 atoms): 1,183 s on 16 vCPUs (Intel Xeon).", "a search for a step's saddles with the learned potential PET-MAD (98 atoms): 670 s on 16 vCPUs (AMD EPYC).", "rev-vdW-DF2 search for a saddle and its ends in our DFT code, with the learned potential PET-MAD choosing the steps (98 atoms): 3,853 s on 16 vCPUs (Intel Xeon).", "rev-vdW-DF2 relaxation of a slab in our DFT code (80 atoms): 45 s on 16 vCPUs (AMD EPYC).", "rev-vdW-DF2 single point on a slab in our DFT code, with a search for lower electronic states, 3 runs (80 to 98 atoms): 31 to 767 s each on 16 vCPUs (AMD EPYC, Intel Xeon).", "r²SCAN+rVV10 single point on a slab in our DFT code, with a search for lower electronic states, 2 runs (80 to 98 atoms): 170 to 313 s each on 16 vCPUs (AMD EPYC).", "optB88-vdW single point on a slab in our DFT code, with a search for lower electronic states, 2 runs (80 to 98 atoms): 45 to 79 s each on 16 vCPUs (AMD EPYC).", "RPBE single point on a slab in our DFT code, with a search for lower electronic states, 2 runs (80 to 98 atoms): 39 to 65 s each on 16 vCPUs (AMD EPYC).", "searches for saddles and their ends with a learned potential, and not DFT (98 atoms): 36 s on one shared H100.", "rev-vdW-DF2 force constants of an adsorbate by finite differences in our DFT code, 3 runs (98 atoms): 813 to 1,532 s each on 16 vCPUs (AMD EPYC)."]}